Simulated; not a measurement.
{"formula": "C14H12Br2O6Zn", "space_group": "C2/c", "property": "orbital make-up of the electronic states", "method": {"name": "r²SCAN+rVV10, with Löwdin's projections of the states", "program": "our DFT code", "known_error": "In our tests on 61 crystals, our DFT code and VASP agreed within 0.05 eV on a centre and 1 point on a share nine times in ten, but another choice of orbitals often changes a share by 10 to 60% of itself, and typically moves a centre by 0.1 eV, or by 0.3 for an early metal's d and 0.7 for a metal's p."}, "notes": ["Our DFT code projects the states on free atoms' orbitals, made orthogonal by Löwdin's method, and our own script averages over energy, so counts and shares are approximate.", "A shell's centre is the mean energy of the middle 80% of its filled states, over all its element's atoms, and its marks are the means around their 10% and 90% points. Its count includes its share of the bonds, so a formally empty shell has one too.", "What a shell has below the lowest energy that is counted, as in the 2s bands of N, O and F, is left out, so its count can be short.", "In our tests against measurement (in arXiv:1505.05245 and arXiv:2007.11150), r²SCAN put the d states of Zn and Cd 1.6 to 3.2 eV too high.", "Energies are from the valence-band top, and states are counted down to −12 eV, or −17 for Zn 3d. A shell may have gaps between its marks, so its centre is a mean and needn't be a level. Weight in a distant band can pull a mark far out, and the centre too.", "The shares of the highest filled and the lowest empty state are means over any states that are degenerate with them. Those within 0.3 eV can differ, since a flatter band nearby can outweigh that state.", "The rest of the states lies in shells that aren't named, such as most elements' outer s, or in no orbital, as between the atoms. Most metals' empty p shells aren't projected on, so their neighbours' counts and shares take in part of that weight.", "These states are calculated without spin–orbit coupling, which would split Br 4p.", "The remaining notes are on the crystal's structure and ground state.", "In a crystal of molecules, the gap in r²SCAN+rVV10 was typically 35 to 45% narrower than by G₀W₀ in our tests."], "values": {"filled_shells": {"Zn 3d": {"electrons_per_atom": 10.0, "centre_eV": -4.33, "lower_mark_eV": -5.9, "upper_mark_eV": -2.4}, "H 1s": {"electrons_per_atom": 0.6, "centre_eV": -5.88, "lower_mark_eV": -9.3, "upper_mark_eV": -2.8}, "C 2p": {"electrons_per_atom": 2.7, "centre_eV": -4.43, "lower_mark_eV": -9.2, "upper_mark_eV": -0.6}, "O 2p": {"electrons_per_atom": 4.9, "centre_eV": -3.68, "lower_mark_eV": -7.8, "upper_mark_eV": -0.9}, "Br 4p": {"electrons_per_atom": 5.0, "centre_eV": -1.89, "lower_mark_eV": -5.1, "upper_mark_eV": -0.3}}, "shares_within_0.3_eV_of_the_valence_band_top_percent": {"C 2p": 55, "Br 4p": 36, "O 2p": 8, "the rest": 1}, "shares_within_0.3_eV_of_the_conduction_band_bottom_percent": {"C 2p": 77, "O 2p": 15, "Br 4p": 2, "H 1s": 1, "the rest": 5}, "shares_of_the_highest_filled_state_percent": {"C 2p": 59, "Br 4p": 35, "O 2p": 5, "the rest": 1}, "shares_of_the_lowest_empty_state_percent": {"C 2p": 77, "O 2p": 15, "Br 4p": 2, "H 1s": 1, "the rest": 5}}, "structure": {"cell": {"a": 26.244, "b": 4.995, "c": 11.915, "beta": 104.89}, "sites": [["Zn", "4e", 0, 0.0543, 0.25], ["H", "8f", 0.0322, 0.2284, 0.5854], ["H", "8f", 0.0442, 0.389, 0.707], ["H", "8f", 0.0617, 0.3544, 0.0878], ["H", "8f", 0.1265, 0.0265, 0.1926], ["H", "8f", 0.1476, 0.4414, 0.8288], ["H", "8f", 0.2118, 0.1001, 0.9301], ["C", "8f", 0.0628, 0.3691, 0.3959], ["C", "8f", 0.0956, 0.3072, 0.0559], ["C", "8f", 0.1013, 0.426, 0.9541], ["C", "8f", 0.1315, 0.1187, 0.1138], ["C", "8f", 0.143, 0.3493, 0.9081], ["C", "8f", 0.1729, 0.0478, 0.0673], ["C", "8f", 0.1791, 0.159, 0.9646], ["O", "8f", 0.0306, 0.2215, 0.6676], ["O", "8f", 0.0332, 0.2497, 0.4468], ["O", "8f", 0.0598, 0.3175, 0.2885], ["Br", "8f", 0.2213, 0.2123, 0.6484]], "relaxed_in": "r²SCAN+rVV10", "starting_structure": "a measured one from the Crystallography Open Database"}, "ground_state": {"method": "r²SCAN+rVV10", "program": "our DFT code", "energy_above_hull_meV_per_atom": 201, "magnetic_order": "none"}, "run_times": {"this_property": ["Our DFT code, r²SCAN+rVV10 single point with density of states (70 atoms, 75 k-points, 720-point k-mesh for the density of states): 4.1 min on 16 vCPUs (AMD EPYC)."]}}